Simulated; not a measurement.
{"formula": "Ni2Pd6Pt", "space_group": "C2/m", "property": "magnetocrystalline anisotropy and orbital moments", "method": {"name": "r²SCAN with spin–orbit coupling, in the projected form, by second variation, summed by tetrahedra", "program": "dft", "known_error": "On 20 ferromagnetic metals in our tests, given their measured structures and orders, it had the measured easy direction for 16 and the anisotropy constant within a factor of two for 10, but another order can reverse its sign. r²SCAN has no unique form for spins that can tilt. On 60 random magnets with small cells, in the DFT code but with smearing, older PAW data and coarser k-meshes, the spin–orbit part in its multicollinear form, which we trust less, differed from the projected form's by a median of 21%, and had the other sign for 6. In the projected form, second variation came within 10% of self-consistent runs for 56 of the 58 of those that had both."}, "notes": ["The anisotropy is for 0 K, and includes the dipolar energy. We haven't tested the orbital moments against measurements.", "An element's sites are numbered as they come in the structure.", "The remaining notes are on the crystal's structure and ground state.", "r²SCAN can give a metal moments that are too large, or that the real one lacks, and can choose the wrong order."], "caution": "Some of these results are doubtful; see the notes after them.", "values": {"anisotropy_constant_MJ_per_m3": 0.15, "anisotropy_energy_meV_per_magnetic_atom": 0.059, "easy_axis": "b", "hard_axis": "[0.97 0 1]", "direction_is_clear_of_the_k_point_error": false, "spin_magnetisation_T": 0.38, "orbital_moments_μB": {"spins along b": {"Ni": 0.076, "Pd1": 0.02, "Pd2": 0.028, "Pd3": 0.012, "Pt": 0.142}, "spins along [−0.85 0 1]": {"Ni": 0.067, "Pd1": 0.027, "Pd2": 0.014, "Pd3": 0.019, "Pt": 0.116}}}, "structure": {"cell": {"a": 8.678, "b": 3.886, "c": 8.079, "beta": 110.29}, "sites": [["Ni", "4i", 0.3406, 0, 0.4434], ["Pd", "4i", 0.0178, 0, 0.3452], ["Pd", "4i", 0.3176, 0, 0.758], ["Pd", "4i", 0.3391, 0, 0.1178], ["Pt", "2a", 0, 0, 0]], "relaxed_in": "r²SCAN", "starting_structure": "a calculated one from the Alexandria database"}, "ground_state": {"method": "r²SCAN", "program": "dft", "energy_above_hull_meV_per_atom": 31, "magnetic_order": "ferromagnetic"}, "notes_on_the_results": {"notes": ["Spin–orbit coupling is added to the collinear state by second variation. In r²SCAN the spin moments within atomic spheres are Ni 1.20, Pd1 0.27, Pd2 0.29, Pd3 0.26, Pt 0.33 μB. The magnetic atoms are taken to be those of Ni.", "The easiest direction comes out as b. Spins along [−0.85 0 1] cost 0.059 meV per magnetic atom more, and along [0.97 0 1], the hardest, 0.720. The barrier between the first two is K = 0.149 MJ/m³, to within about 0.087 from the k-points and how they are summed. K is too near its error, so which direction is easier isn't settled.", "In meV per magnetic atom, the energy along [−0.85 0 1] less that along b is made of +0.128 from spin–orbit coupling in second variation with smearing, −0.069 from removing the smearing and +0.001 from the dipolar fields between the atoms (without a sample's shape). Half the change in each element's spin–orbit energy is Ni +0.087, Pd +0.327, Pt −0.237. That splits what two elements cause together equally between them, and would add up to the first part if second order were exact. The shares leave out what removing the smearing adds, so they are at best a rough guide to which element causes the anisotropy.", "Orbital moments are means over a site's atoms, projected on orthogonalised (Löwdin) atomic orbitals, in second variation, and positive where parallel to the atom's spin.", "The anisotropy field 2|K|/M would be 0.99 T and the hardness 1.15, but no field, magnetic hardness or energy product is given as a value, since K's sign isn't settled.", "The elements' parts nearly cancel, so second variation may be far off a self-consistent result.", "The dipolar part is summed over the spin density of the run without spin–orbit coupling. It leaves out each atom's field on itself, taking an atom to be all the points that lie nearest to it.", "In its projected form, r²SCAN sees the spin density only along the direction that is being tested, so a tilt of the spins away from that direction has no exchange field.", "The finest k-mesh has 8,100 points. The directions' energies are summed on it by tetrahedra, which have no smearing but converge more slowly with the k-mesh. The density, the spin and orbital moments and the elements' shares have a Gaussian smearing of 0.1 eV. The PAW data and the cutoff, of 627 eV, are the defaults of the DFT code."]}, "run_times": {"this_property": ["r²SCAN single point (9 atoms, 300 k-points, spin-polarised): 42 s on 8 vCPUs (Intel Xeon).", "NumPy and SciPy, dipolar sum over the spin density: 5 s on 8 vCPUs (Intel Xeon).", "r²SCAN single point with force-theorem magnetic anisotropy, continued from the converged state, 2 runs (9 atoms, 300 k-points, spin-polarised): 6.1 min (2,400-point k-mesh for the non-self-consistent bands) and 13 min (8,100-point k-mesh for the non-self-consistent bands) on 8 vCPUs (Intel Xeon).", "Together these used 2.6 vCPU-hours."]}}